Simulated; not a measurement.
{"material": "amorphous Ho₂O₃ on GaN", "family": "amorphous insulators on GaN and silicon carbide", "design": {"channel": "GaN", "host": "Ho", "guest": null, "share": 0.1, "nitrogen": 0}, "what": "one periodic stack of amorphous Ho₂O₃ and GaN(0001), with two interfaces", "formula": "Ga120Ho40H18N120O69", "method": "Quenched from the melt with the learned potential PET-MAD, and partly relaxed in r²SCAN (our DFT code) with the channel's inner planes held. The barriers use this stack's line-up, HSE06 edges for the channel, and dielectric-dependent PBE0 edges for the vibrating glass. The channel is two mirrored halves, whose backs are capped with hydrogen and face each other across a gap.", "check_against_measurements": {"summary": "Barriers for holes were compared with 18 photoemission values from three groups, mostly of simple oxides on GaN. A change of insulator within one group's values was 0.63 eV off, against 1.03 eV for predicting no change, but among the metal oxides alone it was hardly better than predicting no change. Barriers for electrons failed the same check (1.6 eV off, no better than no change), and oxynitrides, the interface's own dipole and the other properties are unchecked.", "properties": {"barrier for holes": {"bar": "missed, with an error in a change of 0.63 eV, where 0.5 was allowed and predicting no change gives 1.03", "least_change_taken_as_resolved": "0.65 eV"}}, "failed": {"barrier for electrons": "an error in a change of 1.63 eV, against a bar of 0.50 and 1.60 for predicting no change"}}, "known_limit": "Against 12 measured cases on GaN and SiC, ten of this method's conduction edges were within about 0.8 eV, as often high as low. MgO's was about 3 eV too low, and that of an oxide of Al and Ti 1.5 eV too high. So a change in the barrier for electrons between insulators was no better than predicting none. Where our DFT code holds a lanthanide's 4f shell in the core, it uses pslibrary's PAW files with an added f projector. That projector was set by agreement with VASP, so a repeat in VASP isn't wholly independent.", "caveats": ["The learned potential treated Ho as Y. DFT has Ho with its 4f shell in the core, so the edges leave out any 4f levels.", "By our own rule, a cell is partly crystallised if its cations' strongest Bragg peak is over half a perfect crystal's. Glassy ones have 0.15 to 0.4 of it, and some lie between.", "The hybrid's gaps of these glasses can miss those of real films by about 2 eV either way. Silica's is 9.9 eV against a measured 8.9 (Afanas'ev and Stesmans, 2000), and MgO's barriers on GaN are 2.3 eV for holes and 0.1 for electrons, against a measured 1.2 and 2.8 (Supardan and colleagues, 2019)."], "quench_ps": 13.8, "partly_crystallised": false, "strongest_bragg_peak_of_the_cations": 0.277, "barriers_ev": {"electrons": 1.573, "holes": 0.516}, "r2scan_gap_at_one_k_point_ev": 2.195, "largest_force_left_ev_angstrom": 0.1, "structure_from_learned_potential": {"lattice_angstrom": [[9.567, 5.524, 0.0], [-9.567, 5.524, 0.0], [0.0, 0.0, 45.991]], "sites_fractional": [["Ga", 0.0004, 0.5061, 0.6121], ["Ga", 0.1679, 0.839, 0.6113], ["Ga", 0.9922, 0.9994, 0.6088], ["Ga", 0.1613, 0.3333, 0.6119], ["Ga", 0.3278, 0.6595, 0.6117], ["Ga", 0.3335, 0.1694, 0.6012], ["Ga", 0.4996, 0.5019, 0.6102], ["Ga", 0.6622, 0.8361, 0.611], ["Ga", 0.4997, 0.0051, 0.6105], ["Ga", 0.6661, 0.3355, 0.6126], ["Ga", 0.8324, 0.6694, 0.6021], ["Ga", 0.8314, 0.1716, 0.6113], ["N", 0.1664, 0.6708, 0.5971], ["N", 0.3327, 0.002, 0.595], ["N", 0.1639, 0.1672, 0.5961], ["N", 0.3306, 0.4962, 0.5962], ["N", 0.493, 0.8325, 0.5969], ["N", 0.5019, 0.3362, 0.5956], ["N", 0.6653, 0.6703, 0.5958], ["N", 0.8278, 0.0031, 0.5957], ["N", 0.6658, 0.1711, 0.5964], ["N", 0.8318, 0.5012, 0.5963], ["N", 1.0, 0.8359, 0.5952], ["N", 0.9983, 0.338, 0.5969], ["Ga", 0.1669, 0.6668, 0.5545], ["Ga", 0.3337, 0.9981, 0.5525], ["Ga", 0.1646, 0.1675, 0.5528], ["Ga", 0.3323, 0.4996, 0.554], ["Ga", 0.4984, 0.8327, 0.5544], ["Ga", 0.5029, 0.3358, 0.5528], ["Ga", 0.6648, 0.6677, 0.5528], ["Ga", 0.8315, 0.0006, 0.5537], ["Ga", 0.6668, 0.167, 0.5542], ["Ga", 0.8337, 0.4979, 0.5532], ["Ga", 0.0021, 0.8352, 0.5526], ["Ga", 0.9995, 0.3338, 0.5544], ["N", 0.0, 0.5, 0.5397], ["N", 0.1667, 0.8333, 0.5397], ["N", 0.0, 0.0, 0.5397], ["N", 0.1667, 0.3333, 0.5397], ["N", 0.3333, 0.6667, 0.5397], ["N", 0.3333, 0.1667, 0.5397], ["N", 0.5, 0.5, 0.5397], ["N", 0.6667, 0.8333, 0.5397], ["N", 0.5, 0.0, 0.5397], ["N", 0.6667, 0.3333, 0.5397], ["N", 0.8333, 0.6667, 0.5397], ["N", 0.8333, 0.1667, 0.5397], ["Ga", 0.0, 0.5, 0.4971], ["Ga", 0.1667, 0.8333, 0.4971], ["Ga", 0.0, 0.0, 0.4971], ["Ga", 0.1667, 0.3333, 0.4971], ["Ga", 0.3333, 0.6667, 0.4971], ["Ga", 0.3333, 0.1667, 0.4971], ["Ga", 0.5, 0.5, 0.4971], ["Ga", 0.6667, 0.8333, 0.4971], ["Ga", 0.5, 0.0, 0.4971], ["Ga", 0.6667, 0.3333, 0.4971], ["Ga", 0.8333, 0.6667, 0.4971], ["Ga", 0.8333, 0.1667, 0.4971], ["N", 0.1667, 0.6667, 0.4832], ["N", 0.3333, 1.0, 0.4832], ["N", 0.1667, 0.1667, 0.4832], ["N", 0.3333, 0.5, 0.4832], ["N", 0.5, 0.8333, 0.4832], ["N", 0.5, 0.3333, 0.4832], ["N", 0.6667, 0.6667, 0.4832], ["N", 0.8333, 1.0, 0.4832], ["N", 0.6667, 0.1667, 0.4832], ["N", 0.8333, 0.5, 0.4832], ["N", 0.0, 0.8333, 0.4832], ["N", 1.0, 0.3333, 0.4832], ["Ga", 0.1667, 0.6667, 0.4407], ["Ga", 0.3333, 1.0, 0.4407], ["Ga", 0.1667, 0.1667, 0.4407], ["Ga", 0.3333, 0.5, 0.4407], ["Ga", 0.5, 0.8333, 0.4407], ["Ga", 0.5, 0.3333, 0.4407], ["Ga", 0.6667, 0.6667, 0.4407], ["Ga", 0.8333, 1.0, 0.4407], ["Ga", 0.6667, 0.1667, 0.4407], ["Ga", 0.8333, 0.5, 0.4407], ["Ga", 0.0, 0.8333, 0.4407], ["Ga", 1.0, 0.3333, 0.4407], ["N", 0.0, 0.5, 0.4267], ["N", 0.1667, 0.8333, 0.4267], ["N", 0.0, 0.0, 0.4267], ["N", 0.1667, 0.3333, 0.4267], ["N", 0.3333, 0.6667, 0.4267], ["N", 0.3333, 0.1667, 0.4267], ["N", 0.5, 0.5, 0.4267], ["N", 0.6667, 0.8333, 0.4267], ["N", 0.5, 0.0, 0.4267], ["N", 0.6667, 0.3333, 0.4267], ["N", 0.8333, 0.6667, 0.4267], ["N", 0.8333, 0.1667, 0.4267], ["Ga", 0.0, 0.5, 0.3842], ["Ga", 0.1667, 0.8333, 0.3842], ["Ga", 0.0, 0.0, 0.3842], ["Ga", 0.1667, 0.3333, 0.3842], ["Ga", 0.3333, 0.6667, 0.3842], ["Ga", 0.3333, 0.1667, 0.3842], ["Ga", 0.5, 0.5, 0.3842], ["Ga", 0.6667, 0.8333, 0.3842], ["Ga", 0.5, 0.0, 0.3842], ["Ga", 0.6667, 0.3333, 0.3842], ["Ga", 0.8333, 0.6667, 0.3842], ["Ga", 0.8333, 0.1667, 0.3842], ["N", 0.1667, 0.6667, 0.3703], ["N", 0.3333, 1.0, 0.3703], ["N", 0.1667, 0.1667, 0.3703], ["N", 0.3333, 0.5, 0.3703], ["N", 0.5, 0.8333, 0.3703], ["N", 0.5, 0.3333, 0.3703], ["N", 0.6667, 0.6667, 0.3703], ["N", 0.8333, 1.0, 0.3703], ["N", 0.6667, 0.1667, 0.3703], ["N", 0.8333, 0.5, 0.3703], ["N", 0.0, 0.8333, 0.3703], ["N", 1.0, 0.3333, 0.3703], ["H", 0.3333, 1.0, 0.3481], ["H", 0.1667, 0.1667, 0.3481], ["H", 0.3333, 0.5, 0.3481], ["H", 0.5, 0.8333, 0.3481], ["H", 0.6667, 0.6667, 0.3481], ["H", 0.6667, 0.1667, 0.3481], ["H", 0.8333, 0.5, 0.3481], ["H", 0.0, 0.8333, 0.3481], ["H", 1.0, 0.3333, 0.3481], ["Ga", 0.0049, 0.4989, 0.9995], ["Ga", 0.1718, 0.8322, 0.9981], ["Ga", 0.0082, 0.0034, 0.9977], ["Ga", 0.1893, 0.3406, 0.0024], ["Ga", 0.3361, 0.6688, 0.0028], ["Ga", 0.3337, 0.1749, 0.0044], ["Ga", 0.4877, 0.4854, 0.0031], ["Ga", 0.6653, 0.8289, 0.9968], ["Ga", 0.5089, 0.0049, 0.9989], ["Ga", 0.6687, 0.331, 0.0007], ["Ga", 0.8364, 0.6695, 0.9973], ["Ga", 0.844, 0.1666, 0.9979], ["N", 0.1674, 0.6676, 0.0145], ["N", 0.3379, 0.005, 0.0119], ["N", 0.1661, 0.166, 0.0161], ["N", 0.3389, 0.508, 0.0183], ["N", 0.5054, 0.8376, 0.0134], ["N", 0.5049, 0.3308, 0.0163], ["N", 0.6625, 0.6596, 0.0112], ["N", 0.8355, 0.9939, 0.012], ["N", 0.6776, 0.1688, 0.0136], ["N", 0.8367, 0.502, 0.0127], ["N", 0.0039, 0.834, 0.0122], ["N", 0.0119, 0.3338, 0.0124], ["Ga", 0.1662, 0.6667, 0.0566], ["Ga", 0.3338, 0.9995, 0.056], ["Ga", 0.1653, 0.1659, 0.0579], ["Ga", 0.3336, 0.5009, 0.059], ["Ga", 0.5017, 0.8343, 0.0561], ["Ga", 0.5014, 0.3333, 0.0582], ["Ga", 0.6669, 0.6667, 0.0554], ["Ga", 0.8336, 0.999, 0.0552], ["Ga", 0.6685, 0.1668, 0.0561], ["Ga", 0.8341, 0.501, 0.0557], ["Ga", 0.0006, 0.8336, 0.0553], ["Ga", 0.0011, 0.3332, 0.0558], ["N", 0.0, 0.5, 0.0704], ["N", 0.1667, 0.8333, 0.0704], ["N", 0.0, 0.0, 0.0704], ["N", 0.1667, 0.3333, 0.0704], ["N", 0.3333, 0.6667, 0.0704], ["N", 0.3333, 0.1667, 0.0704], ["N", 0.5, 0.5, 0.0704], ["N", 0.6667, 0.8333, 0.0704], ["N", 0.5, 0.0, 0.0704], ["N", 0.6667, 0.3333, 0.0704], ["N", 0.8333, 0.6667, 0.0704], ["N", 0.8333, 0.1667, 0.0704], ["Ga", 0.0, 0.5, 0.1129], ["Ga", 0.1667, 0.8333, 0.1129], ["Ga", 0.0, 0.0, 0.1129], ["Ga", 0.1667, 0.3333, 0.1129], ["Ga", 0.3333, 0.6667, 0.1129], ["Ga", 0.3333, 0.1667, 0.1129], ["Ga", 0.5, 0.5, 0.1129], ["Ga", 0.6667, 0.8333, 0.1129], ["Ga", 0.5, 0.0, 0.1129], ["Ga", 0.6667, 0.3333, 0.1129], ["Ga", 0.8333, 0.6667, 0.1129], ["Ga", 0.8333, 0.1667, 0.1129], ["N", 0.1667, 0.6667, 0.1269], ["N", 0.3333, 1.0, 0.1269], ["N", 0.1667, 0.1667, 0.1269], ["N", 0.3333, 0.5, 0.1269], ["N", 0.5, 0.8333, 0.1269], ["N", 0.5, 0.3333, 0.1269], ["N", 0.6667, 0.6667, 0.1269], ["N", 0.8333, 1.0, 0.1269], ["N", 0.6667, 0.1667, 0.1269], ["N", 0.8333, 0.5, 0.1269], ["N", 0.0, 0.8333, 0.1269], ["N", 1.0, 0.3333, 0.1269], ["Ga", 0.1667, 0.6667, 0.1694], ["Ga", 0.3333, 1.0, 0.1694], ["Ga", 0.1667, 0.1667, 0.1694], ["Ga", 0.3333, 0.5, 0.1694], ["Ga", 0.5, 0.8333, 0.1694], ["Ga", 0.5, 0.3333, 0.1694], ["Ga", 0.6667, 0.6667, 0.1694], ["Ga", 0.8333, 1.0, 0.1694], ["Ga", 0.6667, 0.1667, 0.1694], ["Ga", 0.8333, 0.5, 0.1694], ["Ga", 0.0, 0.8333, 0.1694], ["Ga", 1.0, 0.3333, 0.1694], ["N", 0.0, 0.5, 0.1833], ["N", 0.1667, 0.8333, 0.1833], ["N", 0.0, 0.0, 0.1833], ["N", 0.1667, 0.3333, 0.1833], ["N", 0.3333, 0.6667, 0.1833], ["N", 0.3333, 0.1667, 0.1833], ["N", 0.5, 0.5, 0.1833], ["N", 0.6667, 0.8333, 0.1833], ["N", 0.5, 0.0, 0.1833], ["N", 0.6667, 0.3333, 0.1833], ["N", 0.8333, 0.6667, 0.1833], ["N", 0.8333, 0.1667, 0.1833], ["Ga", 0.0, 0.5, 0.2259], ["Ga", 0.1667, 0.8333, 0.2259], ["Ga", 0.0, 0.0, 0.2259], ["Ga", 0.1667, 0.3333, 0.2259], ["Ga", 0.3333, 0.6667, 0.2259], ["Ga", 0.3333, 0.1667, 0.2259], ["Ga", 0.5, 0.5, 0.2259], ["Ga", 0.6667, 0.8333, 0.2259], ["Ga", 0.5, 0.0, 0.2259], ["Ga", 0.6667, 0.3333, 0.2259], ["Ga", 0.8333, 0.6667, 0.2259], ["Ga", 0.8333, 0.1667, 0.2259], ["N", 0.1667, 0.6667, 0.2398], ["N", 0.3333, 1.0, 0.2398], ["N", 0.1667, 0.1667, 0.2398], ["N", 0.3333, 0.5, 0.2398], ["N", 0.5, 0.8333, 0.2398], ["N", 0.5, 0.3333, 0.2398], ["N", 0.6667, 0.6667, 0.2398], ["N", 0.8333, 1.0, 0.2398], ["N", 0.6667, 0.1667, 0.2398], ["N", 0.8333, 0.5, 0.2398], ["N", 0.0, 0.8333, 0.2398], ["N", 1.0, 0.3333, 0.2398], ["H", 0.3333, 1.0, 0.262], ["H", 0.1667, 0.1667, 0.262], ["H", 0.3333, 0.5, 0.262], ["H", 0.5, 0.8333, 0.262], ["H", 0.6667, 0.6667, 0.262], ["H", 0.6667, 0.1667, 0.262], ["H", 0.8333, 0.5, 0.262], ["H", 0.0, 0.8333, 0.262], ["H", 1.0, 0.3333, 0.262], ["O", 0.3172, 0.8951, 0.7839], ["O", 0.1212, 0.8962, 0.7068], ["Ho", 0.3389, 0.4477, 0.6778], ["O", 0.0098, 0.6628, 0.9091], ["Ho", 0.5822, 0.6231, 0.7593], ["O", 0.9906, 0.0564, 0.7079], ["O", 0.6567, 0.8177, 0.9555], ["O", 0.4898, 0.0164, 0.65], ["O", 0.2513, 0.1335, 0.7519], ["O", 0.2047, 0.4059, 0.8233], ["O", 0.9304, 0.9405, 0.9103], ["Ho", 0.328, 0.7243, 0.8102], ["O", 0.5166, 0.5354, 0.7126], ["O", 0.3592, 0.6596, 0.9049], ["Ho", 0.2496, 0.1239, 0.8671], ["Ho", 0.2586, 0.4756, 0.868], ["O", 0.8609, 0.7102, 0.6872], ["Ho", 0.6624, 0.7117, 0.839], ["O", 0.4431, 0.7153, 0.7688], ["Ho", 0.7162, 0.271, 0.7488], ["O", 0.8281, 0.1824, 0.6516], ["O", 0.6889, 0.3285, 0.9036], ["Ho", 0.2658, 0.9517, 0.7421], ["O", 0.0861, 0.9009, 0.8583], ["O", 0.5855, 0.547, 0.8052], ["O", 0.171, 0.8741, 0.6498], ["Ho", 0.1263, 0.226, 0.7404], ["O", 0.1424, 0.5733, 0.7824], ["O", 0.3163, 0.2483, 0.6938], ["Ho", 0.0335, 0.1842, 0.9264], ["O", 0.0468, 0.8541, 0.7638], ["Ho", 0.0624, 0.9071, 0.8104], ["Ho", 0.8987, 0.0224, 0.8664], ["Ho", 0.0028, 0.3704, 0.8097], ["O", 0.9552, 0.6771, 0.8127], ["O", 0.6387, 0.3295, 0.9616], ["Ho", 0.9016, 0.8347, 0.7298], ["Ho", 0.4711, 0.0928, 0.8061], ["O", 0.2778, 0.1219, 0.8185], ["Ho", 0.7406, 0.2192, 0.867], ["O", 0.1054, 0.1888, 0.8774], ["Ho", 0.1788, 0.6366, 0.9337], ["O", 0.7302, 0.8658, 0.7535], ["O", 0.0738, 0.0447, 0.9601], ["Ho", 0.5452, 0.9147, 0.743], ["O", 0.3856, 0.3666, 0.8603], ["O", 0.578, 0.5282, 0.9169], ["O", 0.6702, 0.3502, 0.6517], ["Ho", 0.5853, 0.4174, 0.8781], ["O", 0.9772, 0.9973, 0.6476], ["O", 0.4491, 0.6624, 0.8431], ["O", 0.849, 0.146, 0.8982], ["Ho", 0.7314, 0.4567, 0.8132], ["Ho", 0.0059, 0.657, 0.8597], ["Ho", 0.3877, 0.515, 0.9369], ["O", 0.8265, 0.2482, 0.7094], ["O", 0.205, 0.6592, 0.8534], ["Ho", 0.6891, 0.0096, 0.9317], ["O", 0.4829, 0.9365, 0.8331], ["O", 0.3421, 0.3599, 0.9736], ["O", 0.8636, 0.157, 0.9583], ["Ho", 0.5029, 0.1566, 0.9301], ["O", 0.632, 0.9674, 0.6994], ["O", 0.3242, 0.6284, 0.9645], ["Ho", 0.1526, 0.0522, 0.6761], ["O", 0.1707, 0.4076, 0.7111], ["Ho", 0.4472, 0.3017, 0.7346], ["O", 0.1465, 0.3181, 0.6514], ["Ho", 0.9779, 0.6246, 0.7657], ["O", 0.0535, 0.5892, 0.722], ["O", 0.5154, 0.5002, 0.649], ["O", 0.8518, 0.4076, 0.7823], ["Ho", 0.7404, 0.7472, 0.9215], ["Ho", 0.9975, 0.3664, 0.6805], ["Ho", 0.0544, 0.7048, 0.6825], ["O", 0.5566, 0.2985, 0.7785], ["O", 0.7518, 0.5961, 0.8587], ["Ho", 0.8189, 0.0065, 0.6757], ["O", 0.6482, 0.8384, 0.6502], ["Ho", 0.0946, 0.9019, 0.9289], ["O", 0.6468, 0.081, 0.7766], ["Ho", 0.804, 0.0301, 0.7919], ["O", 0.182, 0.4036, 0.9181], ["O", 0.1914, 0.8196, 0.9584], ["Ho", 0.4636, 0.8301, 0.874], ["Ho", 0.4569, 0.8297, 0.6722], ["O", 0.844, 0.6833, 0.9563], ["O", 0.8448, 0.1502, 0.8336], ["O", 0.5901, 0.2705, 0.8418], ["Ho", 0.6689, 0.5176, 0.6824], ["O", 0.5562, 0.0366, 0.8984], ["O", 0.9869, 0.2068, 0.7757], ["Ho", 0.6322, 0.1801, 0.6831], ["O", 0.9943, 0.49, 0.9594], ["O", 0.6764, 0.8393, 0.8815], ["Ho", 0.3605, 0.3543, 0.8076], ["O", 0.3493, 0.7846, 0.7157], ["O", 0.3217, 0.6302, 0.6514], ["Ho", 0.2457, 0.5866, 0.7412], ["O", 0.6452, 0.3551, 0.7115], ["O", 0.4899, 0.0929, 0.7278], ["O", 0.8556, 0.901, 0.8216], ["O", 0.532, 0.0216, 0.9593], ["O", 0.8914, 0.4255, 0.8457], ["O", 0.9981, 0.5253, 0.6517], ["Ho", 0.8219, 0.4873, 0.9373], ["O", 0.2948, 0.0843, 0.912], ["O", 0.7818, 0.6248, 0.7507], ["O", 0.3465, 0.4133, 0.7614]]}, "structure_after_r2scan": {"lattice_angstrom": [[9.567, 5.524, 0.0], [-9.567, 5.524, 0.0], [0.0, 0.0, 45.991]], "sites_fractional": [["Ga", 0.9985, 0.5042, 0.6126], ["Ga", 0.1655, 0.8374, 0.6121], ["Ga", 0.9899, 0.9979, 0.6102], ["Ga", 0.1591, 0.332, 0.6125], ["Ga", 0.3269, 0.6578, 0.6126], ["Ga", 0.3321, 0.168, 0.6022], ["Ga", 0.4975, 0.4998, 0.6109], ["Ga", 0.6611, 0.8356, 0.612], ["Ga", 0.4978, 0.0026, 0.6114], ["Ga", 0.6638, 0.3331, 0.6133], ["Ga", 0.8308, 0.6682, 0.6031], ["Ga", 0.8294, 0.1696, 0.6123], ["N", 0.1652, 0.6694, 0.5977], ["N", 0.3312, 0.0002, 0.5956], ["N", 0.1619, 0.1657, 0.5967], ["N", 0.3289, 0.4946, 0.5966], ["N", 0.492, 0.8309, 0.5973], ["N", 0.5006, 0.3349, 0.5959], ["N", 0.6634, 0.6692, 0.5964], ["N", 0.8266, 0.0022, 0.5962], ["N", 0.6639, 0.1689, 0.597], ["N", 0.83, 0.4996, 0.5968], ["N", 0.9983, 0.8352, 0.5957], ["N", 0.996, 0.3363, 0.5973], ["Ga", 0.1669, 0.6667, 0.555], ["Ga", 0.3336, 0.998, 0.5531], ["Ga", 0.1643, 0.1673, 0.5534], ["Ga", 0.3321, 0.4994, 0.5544], ["Ga", 0.4983, 0.8326, 0.5548], ["Ga", 0.5026, 0.3356, 0.5532], ["Ga", 0.6647, 0.6678, 0.5533], ["Ga", 0.8313, 0.0006, 0.5543], ["Ga", 0.6667, 0.1667, 0.5547], ["Ga", 0.8334, 0.4979, 0.5537], ["Ga", 0.0018, 0.8351, 0.5531], ["Ga", 0.9991, 0.3335, 0.5548], ["N", 0.0, 0.5, 0.5397], ["N", 0.1667, 0.8333, 0.5397], ["N", 0.0, 0.0, 0.5397], ["N", 0.1667, 0.3333, 0.5397], ["N", 0.3333, 0.6667, 0.5397], ["N", 0.3333, 0.1667, 0.5397], ["N", 0.5, 0.5, 0.5397], ["N", 0.6667, 0.8333, 0.5397], ["N", 0.5, 0.0, 0.5397], ["N", 0.6667, 0.3333, 0.5397], ["N", 0.8333, 0.6667, 0.5397], ["N", 0.8333, 0.1667, 0.5397], ["Ga", 0.0, 0.5, 0.4971], ["Ga", 0.1667, 0.8333, 0.4971], ["Ga", 0.0, 0.0, 0.4971], ["Ga", 0.1667, 0.3333, 0.4971], ["Ga", 0.3333, 0.6667, 0.4971], ["Ga", 0.3333, 0.1667, 0.4971], ["Ga", 0.5, 0.5, 0.4971], ["Ga", 0.6667, 0.8333, 0.4971], ["Ga", 0.5, 0.0, 0.4971], ["Ga", 0.6667, 0.3333, 0.4971], ["Ga", 0.8333, 0.6667, 0.4971], ["Ga", 0.8333, 0.1667, 0.4971], ["N", 0.1667, 0.6667, 0.4832], ["N", 0.3333, 1.0, 0.4832], ["N", 0.1667, 0.1667, 0.4832], ["N", 0.3333, 0.5, 0.4832], ["N", 0.5, 0.8333, 0.4832], ["N", 0.5, 0.3333, 0.4832], ["N", 0.6667, 0.6667, 0.4832], ["N", 0.8333, 1.0, 0.4832], ["N", 0.6667, 0.1667, 0.4832], ["N", 0.8333, 0.5, 0.4832], ["N", 0.0, 0.8333, 0.4832], ["N", 1.0, 0.3333, 0.4832], ["Ga", 0.1667, 0.6667, 0.4407], ["Ga", 0.3333, 1.0, 0.4407], ["Ga", 0.1667, 0.1667, 0.4407], ["Ga", 0.3333, 0.5, 0.4407], ["Ga", 0.5, 0.8333, 0.4407], ["Ga", 0.5, 0.3333, 0.4407], ["Ga", 0.6667, 0.6667, 0.4407], ["Ga", 0.8333, 1.0, 0.4407], ["Ga", 0.6667, 0.1667, 0.4407], ["Ga", 0.8333, 0.5, 0.4407], ["Ga", 0.0, 0.8333, 0.4407], ["Ga", 1.0, 0.3333, 0.4407], ["N", 0.0, 0.5, 0.4267], ["N", 0.1667, 0.8333, 0.4267], ["N", 0.0, 0.0, 0.4267], ["N", 0.1667, 0.3333, 0.4267], ["N", 0.3333, 0.6667, 0.4267], ["N", 0.3333, 0.1667, 0.4267], ["N", 0.5, 0.5, 0.4267], ["N", 0.6667, 0.8333, 0.4267], ["N", 0.5, 0.0, 0.4267], ["N", 0.6667, 0.3333, 0.4267], ["N", 0.8333, 0.6667, 0.4267], ["N", 0.8333, 0.1667, 0.4267], ["Ga", 0.0, 0.5, 0.3842], ["Ga", 0.1667, 0.8333, 0.3842], ["Ga", 0.0, 0.0, 0.3842], ["Ga", 0.1667, 0.3333, 0.3842], ["Ga", 0.3333, 0.6667, 0.3842], ["Ga", 0.3333, 0.1667, 0.3842], ["Ga", 0.5, 0.5, 0.3842], ["Ga", 0.6667, 0.8333, 0.3842], ["Ga", 0.5, 0.0, 0.3842], ["Ga", 0.6667, 0.3333, 0.3842], ["Ga", 0.8333, 0.6667, 0.3842], ["Ga", 0.8333, 0.1667, 0.3842], ["N", 0.1667, 0.6667, 0.3703], ["N", 0.3333, 1.0, 0.3703], ["N", 0.1667, 0.1667, 0.3703], ["N", 0.3333, 0.5, 0.3703], ["N", 0.5, 0.8333, 0.3703], ["N", 0.5, 0.3333, 0.3703], ["N", 0.6667, 0.6667, 0.3703], ["N", 0.8333, 1.0, 0.3703], ["N", 0.6667, 0.1667, 0.3703], ["N", 0.8333, 0.5, 0.3703], ["N", 0.0, 0.8333, 0.3703], ["N", 1.0, 0.3333, 0.3703], ["H", 0.3333, 1.0, 0.3481], ["H", 0.1667, 0.1667, 0.3481], ["H", 0.3333, 0.5, 0.3481], ["H", 0.5, 0.8333, 0.3481], ["H", 0.6667, 0.6667, 0.3481], ["H", 0.6667, 0.1667, 0.3481], ["H", 0.8333, 0.5, 0.3481], ["H", 0.0, 0.8333, 0.3481], ["H", 1.0, 0.3333, 0.3481], ["Ga", 0.0036, 0.4979, 0.999], ["Ga", 0.1699, 0.8309, 0.9973], ["Ga", 0.0094, 0.0028, 0.9967], ["Ga", 0.1896, 0.3418, 0.0016], ["Ga", 0.3349, 0.6673, 0.0018], ["Ga", 0.3328, 0.1721, 0.0041], ["Ga", 0.4863, 0.4857, 0.0022], ["Ga", 0.6654, 0.8277, 0.9966], ["Ga", 0.51, 0.0042, 0.9984], ["Ga", 0.6673, 0.3292, 1.0], ["Ga", 0.8343, 0.6664, 0.997], ["Ga", 0.8448, 0.1659, 0.9974], ["N", 0.1667, 0.6671, 0.014], ["N", 0.3377, 0.0031, 0.0115], ["N", 0.1667, 0.1667, 0.0154], ["N", 0.3386, 0.5083, 0.018], ["N", 0.5048, 0.836, 0.013], ["N", 0.5031, 0.3304, 0.0156], ["N", 0.6621, 0.6588, 0.0112], ["N", 0.8363, 0.9932, 0.0117], ["N", 0.6779, 0.1681, 0.0134], ["N", 0.8354, 0.5, 0.0126], ["N", 0.0027, 0.8327, 0.0118], ["N", 0.0118, 0.3336, 0.0122], ["Ga", 0.1661, 0.6666, 0.0561], ["Ga", 0.3338, 0.9992, 0.0557], ["Ga", 0.165, 0.166, 0.0574], ["Ga", 0.3335, 0.5011, 0.0586], ["Ga", 0.5015, 0.8339, 0.0557], ["Ga", 0.5013, 0.3335, 0.0577], ["Ga", 0.6665, 0.6664, 0.0552], ["Ga", 0.8337, 0.9988, 0.0548], ["Ga", 0.6688, 0.1669, 0.0557], ["Ga", 0.8339, 0.5008, 0.0554], ["Ga", 0.0004, 0.8334, 0.0549], ["Ga", 0.0013, 0.3333, 0.0555], ["N", 0.0, 0.5, 0.0704], ["N", 0.1667, 0.8333, 0.0704], ["N", 0.0, 0.0, 0.0704], ["N", 0.1667, 0.3333, 0.0704], ["N", 0.3333, 0.6667, 0.0704], ["N", 0.3333, 0.1667, 0.0704], ["N", 0.5, 0.5, 0.0704], ["N", 0.6667, 0.8333, 0.0704], ["N", 0.5, 0.0, 0.0704], ["N", 0.6667, 0.3333, 0.0704], ["N", 0.8333, 0.6667, 0.0704], ["N", 0.8333, 0.1667, 0.0704], ["Ga", 0.0, 0.5, 0.1129], ["Ga", 0.1667, 0.8333, 0.1129], ["Ga", 0.0, 0.0, 0.1129], ["Ga", 0.1667, 0.3333, 0.1129], ["Ga", 0.3333, 0.6667, 0.1129], ["Ga", 0.3333, 0.1667, 0.1129], ["Ga", 0.5, 0.5, 0.1129], ["Ga", 0.6667, 0.8333, 0.1129], ["Ga", 0.5, 0.0, 0.1129], ["Ga", 0.6667, 0.3333, 0.1129], ["Ga", 0.8333, 0.6667, 0.1129], ["Ga", 0.8333, 0.1667, 0.1129], ["N", 0.1667, 0.6667, 0.1269], ["N", 0.3333, 1.0, 0.1269], ["N", 0.1667, 0.1667, 0.1269], ["N", 0.3333, 0.5, 0.1269], ["N", 0.5, 0.8333, 0.1269], ["N", 0.5, 0.3333, 0.1269], ["N", 0.6667, 0.6667, 0.1269], ["N", 0.8333, 1.0, 0.1269], ["N", 0.6667, 0.1667, 0.1269], ["N", 0.8333, 0.5, 0.1269], ["N", 0.0, 0.8333, 0.1269], ["N", 1.0, 0.3333, 0.1269], ["Ga", 0.1667, 0.6667, 0.1694], ["Ga", 0.3333, 1.0, 0.1694], ["Ga", 0.1667, 0.1667, 0.1694], ["Ga", 0.3333, 0.5, 0.1694], ["Ga", 0.5, 0.8333, 0.1694], ["Ga", 0.5, 0.3333, 0.1694], ["Ga", 0.6667, 0.6667, 0.1694], ["Ga", 0.8333, 1.0, 0.1694], ["Ga", 0.6667, 0.1667, 0.1694], ["Ga", 0.8333, 0.5, 0.1694], ["Ga", 0.0, 0.8333, 0.1694], ["Ga", 1.0, 0.3333, 0.1694], ["N", 0.0, 0.5, 0.1833], ["N", 0.1667, 0.8333, 0.1833], ["N", 0.0, 0.0, 0.1833], ["N", 0.1667, 0.3333, 0.1833], ["N", 0.3333, 0.6667, 0.1833], ["N", 0.3333, 0.1667, 0.1833], ["N", 0.5, 0.5, 0.1833], ["N", 0.6667, 0.8333, 0.1833], ["N", 0.5, 0.0, 0.1833], ["N", 0.6667, 0.3333, 0.1833], ["N", 0.8333, 0.6667, 0.1833], ["N", 0.8333, 0.1667, 0.1833], ["Ga", 0.0, 0.5, 0.2259], ["Ga", 0.1667, 0.8333, 0.2259], ["Ga", 0.0, 0.0, 0.2259], ["Ga", 0.1667, 0.3333, 0.2259], ["Ga", 0.3333, 0.6667, 0.2259], ["Ga", 0.3333, 0.1667, 0.2259], ["Ga", 0.5, 0.5, 0.2259], ["Ga", 0.6667, 0.8333, 0.2259], ["Ga", 0.5, 0.0, 0.2259], ["Ga", 0.6667, 0.3333, 0.2259], ["Ga", 0.8333, 0.6667, 0.2259], ["Ga", 0.8333, 0.1667, 0.2259], ["N", 0.1667, 0.6667, 0.2398], ["N", 0.3333, 1.0, 0.2398], ["N", 0.1667, 0.1667, 0.2398], ["N", 0.3333, 0.5, 0.2398], ["N", 0.5, 0.8333, 0.2398], ["N", 0.5, 0.3333, 0.2398], ["N", 0.6667, 0.6667, 0.2398], ["N", 0.8333, 1.0, 0.2398], ["N", 0.6667, 0.1667, 0.2398], ["N", 0.8333, 0.5, 0.2398], ["N", 0.0, 0.8333, 0.2398], ["N", 1.0, 0.3333, 0.2398], ["H", 0.3333, 1.0, 0.262], ["H", 0.1667, 0.1667, 0.262], ["H", 0.3333, 0.5, 0.262], ["H", 0.5, 0.8333, 0.262], ["H", 0.6667, 0.6667, 0.262], ["H", 0.6667, 0.1667, 0.262], ["H", 0.8333, 0.5, 0.262], ["H", 0.0, 0.8333, 0.262], ["H", 1.0, 0.3333, 0.262], ["O", 0.3385, 0.8849, 0.7795], ["O", 0.1101, 0.8842, 0.7079], ["Ho", 0.3337, 0.4392, 0.6783], ["O", 0.0024, 0.6563, 0.9081], ["Ho", 0.5731, 0.6085, 0.7592], ["O", 0.9844, 0.0466, 0.7094], ["O", 0.6551, 0.8126, 0.9553], ["O", 0.4876, 0.0096, 0.651], ["O", 0.2431, 0.1216, 0.7512], ["O", 0.1985, 0.3832, 0.8221], ["O", 0.9211, 0.9329, 0.9113], ["Ho", 0.3213, 0.7115, 0.8095], ["O", 0.51, 0.5204, 0.7129], ["O", 0.3448, 0.6591, 0.9032], ["Ho", 0.2482, 0.1081, 0.8653], ["Ho", 0.2586, 0.4698, 0.8653], ["O", 0.8533, 0.6978, 0.689], ["Ho", 0.6582, 0.6989, 0.8375], ["O", 0.4335, 0.6963, 0.7688], ["Ho", 0.7081, 0.2567, 0.7491], ["O", 0.8244, 0.1793, 0.6526], ["O", 0.6823, 0.321, 0.903], ["Ho", 0.2604, 0.9426, 0.7419], ["O", 0.0815, 0.8838, 0.8583], ["O", 0.5753, 0.532, 0.805], ["O", 0.1621, 0.8687, 0.6507], ["Ho", 0.1225, 0.22, 0.7408], ["O", 0.1349, 0.5644, 0.7819], ["O", 0.3085, 0.2387, 0.6934], ["Ho", 0.0347, 0.1767, 0.9246], ["O", 0.045, 0.8406, 0.7647], ["Ho", 0.0459, 0.8902, 0.8111], ["Ho", 0.8911, 0.0127, 0.8662], ["Ho", 0.0031, 0.3715, 0.8103], ["O", 0.9422, 0.6632, 0.8126], ["O", 0.6376, 0.3228, 0.9609], ["Ho", 0.8962, 0.8244, 0.7312], ["Ho", 0.463, 0.0778, 0.8058], ["O", 0.2683, 0.0995, 0.8171], ["Ho", 0.736, 0.2121, 0.8666], ["O", 0.1007, 0.1625, 0.878], ["Ho", 0.1719, 0.637, 0.9329], ["O", 0.7235, 0.8538, 0.7557], ["O", 0.0792, 0.0409, 0.9592], ["Ho", 0.5308, 0.9006, 0.7452], ["O", 0.3786, 0.351, 0.8583], ["O", 0.5674, 0.5236, 0.9149], ["O", 0.6637, 0.342, 0.6525], ["Ho", 0.5761, 0.4061, 0.8773], ["O", 0.9705, 0.9954, 0.6489], ["O", 0.446, 0.6579, 0.8429], ["O", 0.8505, 0.1417, 0.8978], ["Ho", 0.7194, 0.4393, 0.8125], ["Ho", 0.9944, 0.6381, 0.8585], ["Ho", 0.3806, 0.515, 0.9349], ["O", 0.8222, 0.2372, 0.7096], ["O", 0.1698, 0.6065, 0.8478], ["Ho", 0.6959, 0.0069, 0.9317], ["O", 0.4414, 0.9151, 0.8355], ["O", 0.3412, 0.369, 0.9724], ["O", 0.8687, 0.1537, 0.9581], ["Ho", 0.5045, 0.1478, 0.9287], ["O", 0.6257, 0.9577, 0.7017], ["O", 0.3153, 0.6252, 0.9635], ["Ho", 0.141, 0.0405, 0.6776], ["O", 0.1659, 0.3994, 0.7115], ["Ho", 0.44, 0.2888, 0.7341], ["O", 0.1412, 0.3185, 0.652], ["Ho", 0.9676, 0.6109, 0.7654], ["O", 0.0452, 0.5786, 0.7219], ["O", 0.5106, 0.4934, 0.6498], ["O", 0.8445, 0.3958, 0.7821], ["Ho", 0.7353, 0.7378, 0.9216], ["Ho", 0.9943, 0.3627, 0.681], ["Ho", 0.0462, 0.6969, 0.6832], ["O", 0.5483, 0.2848, 0.7787], ["O", 0.7418, 0.5825, 0.858], ["Ho", 0.8137, 0.0069, 0.6778], ["O", 0.6479, 0.8413, 0.6512], ["Ho", 0.0935, 0.8997, 0.9261], ["O", 0.6423, 0.0707, 0.7778], ["Ho", 0.8042, 0.0265, 0.7916], ["O", 0.1836, 0.3936, 0.9152], ["O", 0.1819, 0.8158, 0.9574], ["Ho", 0.4735, 0.8271, 0.8743], ["Ho", 0.4556, 0.8256, 0.6734], ["O", 0.8319, 0.6698, 0.9562], ["O", 0.8349, 0.1372, 0.8341], ["O", 0.5804, 0.2546, 0.8416], ["Ho", 0.6621, 0.5066, 0.6831], ["O", 0.5627, 0.0308, 0.8985], ["O", 0.9852, 0.2032, 0.7761], ["Ho", 0.6284, 0.1735, 0.684], ["O", 0.99, 0.4889, 0.9589], ["O", 0.6749, 0.8292, 0.8808], ["Ho", 0.3536, 0.3338, 0.8063], ["O", 0.3413, 0.7753, 0.716], ["O", 0.3236, 0.6273, 0.6521], ["Ho", 0.237, 0.5792, 0.7407], ["O", 0.642, 0.3464, 0.7124], ["O", 0.485, 0.0862, 0.7281], ["O", 0.8496, 0.8924, 0.8219], ["O", 0.5381, 0.0193, 0.9589], ["O", 0.8743, 0.4114, 0.8448], ["O", 0.9938, 0.5202, 0.6523], ["Ho", 0.8172, 0.4812, 0.9361], ["O", 0.2967, 0.0716, 0.9101], ["O", 0.7759, 0.6164, 0.7518], ["O", 0.342, 0.3973, 0.7609]]}, "definitions": "The barrier for holes is the channel's valence edge less the insulator's, and that for electrons is the insulator's conduction edge less the channel's. By our own rule, the glass's valence edge passes over one filled level for every 20 anions, which in oxides usually puts it 0.2 to 0.7 eV under the highest, and with nitrogen can put it further. Its conduction edge passes over up to as many empty levels that are spread over fewer than ten atoms.", "run_times": ["r²SCAN and HSE06 on the channel's crystal in our DFT code (4 atoms): 11 s on 16 vCPUs (Intel Xeon).", "melt, quench and vibrations of the glass with PET-MAD, 6 runs (95 atoms): 888 to 1,069 s each on 4 vCPUs (Intel Xeon).", "r²SCAN relaxation of the glass in our DFT code, 6 runs (95 atoms): 86 to 418 s each on 16 vCPUs (AMD EPYC).", "levels of the glass in our DFT code, once with HSE06 and twice with dielectric-dependent PBE0, 6 runs (95 atoms): 182 to 625 s each on 16 vCPUs (AMD EPYC, Intel Xeon).", "melt and quench of the insulator on the channel with PET-MAD, 10 runs (277 atoms): 748 to 1,591 s each on 16 vCPUs (AMD EPYC, Intel Xeon).", "r²SCAN relaxation of the stack in our DFT code, 10 runs (367 atoms): 427 to 1,681 s each on 16 vCPUs (Intel Xeon)."]}